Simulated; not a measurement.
{"fragment": "CHC(O)CHC(O)O", "formula": "C4H2O3", "face": "Pt(111)", "about": "Part of a network of reactions for the thermal atomic layer deposition of Pt on itself. The slab was cut from the crystal at rev-vdW-DF2's lattice (a = 3.954 Å), and is 6.8 Å thick, with its lowest 50% of atoms held. In rev-vdW-DF2's tests of this slab with Cl, CO and an adatom, a finer k-mesh than the energies' moved an energy of adsorption by up to 0.02 eV (1.5%), a wider cell (where the site was the same) by 0.03 eV (1.7%), and more held layers by 0.04 eV (2.7%), where the percentages are of those energies' mean size.", "method": "Plane-wave PAW DFT. rev-vdW-DF2 made the structures and vibrations, from starts that learned potentials proposed, and r²SCAN+rVV10, optB88-vdW and RPBE are single points on those structures. optB88-vdW is close kin to rev-vdW-DF2, so their agreement shows little, and RPBE has no dispersion, so it binds large fragments too weakly. A star marks what is adsorbed. Each fragment is alone in its cell on a clean face, where a film that grows is crowded and rough. Energies are electronic, with no zero-point energy unless they say so. The slab is Pt76, with its lowest 38 atoms held, in a cell of 1.29 nm² by 25 Å, with a dipole correction. Its k-mesh is 2×2 shifted for structures and 3×3 shifted for energies, which are extrapolated from a Gaussian smearing of 0.2 eV. Each energy had a search for lower electronic states. rev-vdW-DF2's also tested for a magnet, and the other methods have spin only where it found one. Free molecules and solids were relaxed in rev-vdW-DF2 too, in cells and meshes of their own, and each method has one cutoff for them and the slab. Atoms count as bonded within 1.22 times the sum of their covalent radii plus 0.1 Å, and hollows of different stacking aren't told apart. Wavenumbers are with the slab held still, so by the reduced mass the stretch of a bond to one of its atoms is too low, by up to about half where that atom is much the lighter.", "search": "The learned potential PET-MAD relaxed 112 starts, which were made by docking it at random sites. It then tried 96 changes to the lowest. Another learned potential relaxed 144 more starts. DFT relaxed 4 of the proposed structures.", "known_errors": ["Against 9 binding energies of H, O and small molecules on Ru, Rh and Ir, derived from measurements, the mean absolute error was 0.33 eV (29% of the mean size) in rev-vdW-DF2, 0.49 (43%) in r²SCAN+rVV10, 0.33 (29%) in optB88-vdW and 0.29 (25%) in RPBE. In rev-vdW-DF2, all of them were too strong. RPBE's error is mostly that of NH₃ and two alkanes, which it binds too weakly or not at all. In rev-vdW-DF2, 7 differences between them of over 0.2 eV (0.61 on average) were 25% off, and 100% had the right sign. So rev-vdW-DF2 missed our pass mark (0.2 eV and 25%, with differences under 50% off and 85% right in sign). Trends between faces are barely tested. No measured case had a halogen, a precursor or a large ligand, or was on Mo or a compound.", "A random 75 early fragments were searched again, about three times as hard and from another seed. In rev-vdW-DF2 that found a state over 0.1 eV lower (3% of a mean formation energy) in 6 of them, by at most 0.8 eV. The larger ones among them had had about 50 to 65 starts on PET-MAD, where later ones have 112."], "first_starts_that_became_something_else_on_PET-MAD": {"cyclo[C(O)CHC(O)CHO]*": 8, "cyclo[C(O)CHCHC(O)O]*": 3, "cyclo[C(O)CH(C(CH)(O))O]*": 1, "OC(O)CHCHCO*": 1}, "formation_energy_eV": {"reaction": "4 CH4(g) + 3 H2O(g) → CHC(O)CHC(O)O* + 10 H2(g)", "rev-vdW-DF2": 6.43, "r²SCAN+rVV10": 6.78, "optB88-vdW": 6.32, "RPBE": 8.61, "range": "2.29 eV, 33% of their mean size (0.46 eV without RPBE)", "signs": "agree"}, "in_rev-vdW-DF2": {"bonded": "C to 2 Pt; C to 1 Pt; O to 1 Pt (×2)", "bonds_to_the_slab_Å": {"C1–Pt(s)": [2.06, 2.07], "C5–Pt(s)": [2.1], "O8–Pt(s)": [2.12], "O9–Pt(s)": [2.12]}, "own_bonds_Å": {"C1–H2": 1.1, "C1–C3": 1.49, "C3–O4": 1.22, "C3–C5": 1.51, "C5–H6": 1.1, "C5–C7": 1.49, "C7–O8": 1.29, "C7–O9": 1.29}, "bader_charge_e": -0.69, "bader_charges_e": {"C1": -0.17, "H2": 0.08, "C3": 1.0, "O4": -1.02, "C5": -0.07, "H6": 0.09, "C7": 1.47, "O8": -1.03, "O9": -1.03}, "work_function_eV": {"clean": 5.95, "with_it": 6.3}, "d_band_centre_of_the_bonded_atoms_when_clean_eV": -2.18, "largest_move_of_a_slab_atom_Å": 0.2, "wavenumbers_cm-1": "49 103 119 173 287 305 316 319 353 439 543 575 643 687 708 832 857 911 955 1136 1165 1203 1241 1311 1652 2956 3012", "poses_and_their_eV_above_it_on_the_structures_mesh": [["C to 2 Pt; C to 1 Pt; O to 1 Pt (×2)", 0.0], ["C to 2 Pt; C to 1 Pt; O to 1 Pt", 0.09], ["C to 2 Pt; C to 1 Pt; O to 1 Pt (×2)", 0.38], ["C to 2 Pt; C to 1 Pt (×2); O to 1 Pt (×3)", 0.65]], "structure_Å": "C1 0.00 0.00 1.69; H2 0.55 -0.77 2.25; C3 -0.64 0.96 2.64; O4 -0.49 0.82 3.84; C5 -1.49 2.10 2.12; H6 -2.49 2.09 2.58; C7 -0.88 3.45 2.13; O8 -1.66 4.48 2.09; O9 0.41 3.56 2.10; Pt(s) -1.18 -0.79 0.19; Pt(s) 1.07 0.81 0.13; Pt(s) -1.64 1.99 0.02; Pt(s) -1.91 4.84 0.02; Pt(s) 0.80 3.67 0.02"}, "run_times": ["a search for a fragment's poses with the learned potential PET-MAD (85 atoms): 915 s on 16 vCPUs (Intel Xeon).", "relaxations with a learned potential, and not DFT (85 atoms): 31 s on one shared H100.", "rev-vdW-DF2 relaxation of a slab, 5 runs (76 to 85 atoms): 85 to 329 s each on 16 vCPUs (AMD EPYC, Intel Xeon).", "rev-vdW-DF2 single point on a slab, with a search for lower electronic states, 4 runs (76 to 85 atoms): 26 to 1,104 s each on 16 vCPUs (AMD EPYC, Intel Xeon).", "r²SCAN+rVV10 single point on a slab, with a search for lower electronic states, 2 runs (76 to 85 atoms): 201 to 562 s each on 16 vCPUs (AMD EPYC, Intel Xeon).", "optB88-vdW single point on a slab, with a search for lower electronic states, 2 runs (76 to 85 atoms): 106 to 164 s each on 16 vCPUs (AMD EPYC, Intel Xeon).", "RPBE single point on a slab, with a search for lower electronic states, 2 runs (76 to 85 atoms): 88 s each on 16 vCPUs (AMD EPYC, Intel Xeon).", "rev-vdW-DF2 force constants of an adsorbate by finite differences in the DFT code, 2 runs (85 atoms): 1,371 to 1,834 s each on 16 vCPUs (Intel Xeon)."]}